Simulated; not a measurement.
{"formula": "BaFeSi4O10", "space_group": "P4/ncc", "property": "relaxed structure and ground state", "method": {"name": "r²SCAN+rVV10", "program": "dft", "in_general": "The crystal is relaxed with density functional theory in a plane-wave PAW code, using r²SCAN+rVV10, with spin. That is r²SCAN, a meta-GGA functional, with the nonlocal rVV10 term for dispersion forces. DFT starts from a learned potential's guess (PET-MAD or PET-OMat) where that lies near the starting structure, and from the starting structure too where the guess goes far. A few collinear magnetic orders are tried wherever a moment survives, and the relaxation keeps the starting symmetry unless such an order lowers it. All this is at 0 K, for perfectly ordered crystals, without zero-point energy, spin–orbit coupling or a Hubbard U."}, "values": {"volume_Å3_per_atom": 14.2, "density_g_per_cm3": 3.4, "formation_energy_eV_per_atom": -2.916, "cohesive_energy_eV_per_atom": 6.35, "band_gap_eV": 2.11, "least_direct_gap_eV": 2.11, "magnetic_order": "antiferromagnetic", "net_spin_moment_μB_per_formula_unit": 0.0, "largest_atomic_spin_moment_μB": 3.42}, "structure": {"origin_choice": 2, "cell": {"a": 7.52, "c": 16.075}, "sites": [["Ba", "4b", 0.75, 0.25, 0], ["Fe", "4c", 0.25, 0.25, 0.0903], ["Si", "16g", 0.0177, 0.0651, 0.3462], ["O", "8f", 0.5283, 0.4717, 0.25], ["O", "16g", 0.0021, 0.2214, 0.8639], ["O", "16g", 0.0262, 0.1132, 0.0891]], "relaxed_in": "r²SCAN+rVV10", "starting_structure": "a measured one from the Crystallography Open Database", "before_relaxation": {"space_group": "P4/ncc", "origin_choice": 2, "cell": {"a": 7.516, "c": 16.077}, "sites": [["Ba", "4b", 0.75, 0.25, 0], ["Fe", "4c", 0.25, 0.25, 0.092], ["Si", "16g", 0.0191, 0.0646, 0.3452], ["O", "8f", 0.5258, 0.4742, 0.25], ["O", "16g", 0.0025, 0.2223, 0.8623], ["O", "16g", 0.0254, 0.1085, 0.09]]}}, "measured": ["Measured at an unlisted temperature: a = 7.516 Å and c = 16.077 Å (Hazen and Burnham, American Mineralogist 59, 1166, 1974; COD 9000418). The relaxed volume is 0.1% larger. In the measured cell, the relaxed fractional coordinates put every atom within 0.04 Å of its measured place."], "notes_on_the_results": {"notes": ["Relaxed BaFeSi₄O₁₀: space group P4/ncc, 64 atoms in the primitive cell, 14.20 Å³ per atom, 3.40 g/cm³", "Neighbours: Ba has 8 O (4 at 2.72 and 4 at 2.90 Å) [4 more O at 3.51 Å]. Fe has 4 O at 1.97 Å [FeO₄ square]. Si has 4 O (1 at 1.59, 1 at 1.61 and 2 at 1.63 Å) [SiO₄ tetrahedron, angles 105 to 115°]. O1 has 2 Si at 1.61 Å (177° apart). O2 has 2 Si at 1.63 Å (151° apart) and 1 Ba at 2.90 Å. O3 has 1 Si at 1.59 Å, 1 Fe at 1.97 Å (Si–O–Fe 133°) and 1 Ba at 2.72 Å. The shortest Si–Si distance is 3.16 Å, Fe–Si 3.27 Å and Ba–Si 3.48 Å.", "Formation energy: −2.916 eV per atom, from bcc Ba (space group Im-3m), ferromagnetic bcc Fe (space group Im-3m), Si (space group Fd-3m) and O₂ molecules.", "Magnetism: undecided, since the lowest states are too close to rank with confidence. One has a net moment of 4.0 μB per formula unit, and the results here are for another, which is antiferromagnetic, with no net moment. Spins are parallel out to 6.06 Å, and opposed in all of the Fe–Fe pairs at 7.39 Å and in none at 7.52 Å. The spins form (001) layers 2.9 to 5.1 Å apart, two up and two down. The moments within atomic spheres, whose radii are about 0.4 of each atom's shortest bond and so grow with it, are Fe ±3.42, O3 ±0.05 μB. With these spins parallel, the net moment is 4.00 μB per formula unit, which counts the spin outside the spheres too.", "This is the lowest state found from seven collinear starts. On the structure relaxed from parallel spins, rougher runs with fewer k-points give the states these energies in meV per Fe, by the share of Fe–Fe pairs that are opposed: this order (none at 6.06 Å and all at 7.39 Å), −0.2; half at 6.06 Å and half at 7.39 Å, −0.1; parallel, 0; all at 6.06 Å and all at 7.39 Å, +0.1. With the full k-points, and relaxed only where that promised a gain, this state lies 0.2 meV per Fe below parallel spins. Relaxing this order promised next to no gain, so its structure is the one to which the parallel start relaxed. The list leaves out further states, from +0.2 up.", "Band gap (r²SCAN+rVV10): 2.11 eV, direct, at a point near k = (0.38, 0.21, 0.25). The valence bands are as high at A, to within 0.01 eV. The conduction bands are as low at X, to within 0.01 eV. Here k is in the reciprocal axes of the conventional cell."]}, "run_times": {"this_calculation": ["The learned potential PET-OMat, first guess at the structure, which DFT may not use (64 atoms): 10 s on 4 vCPUs (AMD EPYC).", "r²SCAN+rVV10 single point, 9 runs (spin-polarised): from 10 s (64 atoms, 8 k-points, light settings) to 54 s (64 atoms, 75 k-points) on 16 vCPUs (AMD EPYC), summing to 3.5 min.", "r²SCAN+rVV10 single point (64 atoms, 8 k-points, light settings): 15 s on 4 vCPUs (AMD EPYC).", "r²SCAN+rVV10 relaxation (64 atoms, 18 k-points, spin-polarised, 6 steps): 40 s on 16 vCPUs (AMD EPYC).", "r²SCAN+rVV10 single point with band energies, 2 runs (64 atoms, 75 k-points, spin-polarised): 56 s (bands at 19 k-points) and 71 s (bands at 20 k-points) on 16 vCPUs (AMD EPYC).", "Together these used 1.7 vCPU-hours."]}}